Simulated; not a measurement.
{"formula": "SrCa3Pb2Te6", "space_group": "C2/m", "property": "electric field gradients and quadrupole couplings", "method": {"name": "r²SCAN+rVV10", "program": "dft", "known_error": "In our tests on 74 crystals, 83 quadrupole couplings of various elements lay typically 10% from the measured ones, and within 25% four times in five, though small ones can be far off."}, "notes": ["The gradients are for atoms at rest. Vzz is the tensor's principal value of largest size. A coupling is the size of eQVzz/h, for the isotope's tabulated quadrupole moment Q (Stone, IAEA, INDC(NDS)-0833, 2021). A site's number counts its element's sites in the structure's order.", "Spin–orbit coupling is left out, which can move the gradients at and beside Pb and Te. In our tests it moved some heavy elements' by next to nothing, and Bi's in Bi₂Se₃ by over half.", "We haven't compared a gradient at Pb with measurement, so the known error doesn't cover it.", "The remaining notes are on the crystal's structure and ground state.", "The gap in r²SCAN+rVV10 is typically 20 to 30% too narrow, by our tests.", "With spin–orbit coupling a gap in r²SCAN+rVV10 is usually too narrow, so it needn't be nearer the real one than the gap without."], "values": {"sites": {"Sr": {"Vzz_1e21_V_per_m2": -0.42, "asymmetry": 0.32, "isotope": "87Sr", "quadrupole_coupling_size_MHz": 3.07, "highest_NQR_line_MHz": 0.507}, "Ca1": {"Vzz_1e21_V_per_m2": -0.55, "asymmetry": 0.31, "Vzz_axis": "towards a neighbouring Te", "isotope": "43Ca", "quadrupole_coupling_size_MHz": 0.543, "highest_NQR_line_MHz": 0.115}, "Ca2": {"Vzz_1e21_V_per_m2": 0.26, "asymmetry": 0.01, "Vzz_axis": "towards a neighbouring Te", "isotope": "43Ca", "quadrupole_coupling_size_MHz": 0.261, "highest_NQR_line_MHz": 0.056}, "Pb": {"Vzz_1e21_V_per_m2": 0.92, "asymmetry": 0.22}, "Te1": {"Vzz_1e21_V_per_m2": -11.2, "asymmetry": 0.26}, "Te2": {"Vzz_1e21_V_per_m2": -11.3, "asymmetry": 0.24}}}, "structure": {"cell": {"a": 7.898, "b": 13.683, "c": 7.94, "beta": 109.36}, "sites": [["Sr", "2a", 0, 0, 0], ["Ca", "2d", 0, 0.5, 0.5], ["Ca", "4h", 0, 0.1671, 0.5], ["Pb", "4g", 0, 0.3334, 0], ["Te", "4i", 0.25, 0, 0.7396], ["Te", "8j", 0.2453, 0.3316, 0.7405]], "relaxed_in": "r²SCAN+rVV10", "starting_structure": "a calculated one from the Alexandria database"}, "ground_state": {"method": "r²SCAN+rVV10", "program": "dft", "energy_above_hull_meV_per_atom": 20, "magnetic_order": "none"}, "run_times": {"this_property": ["r²SCAN+rVV10 single point with electric field gradients (12 atoms, 96 k-points): 27 s on 16 vCPUs (Intel Xeon)."]}}